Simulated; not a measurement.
{"formula": "Tl3InBr4", "space_group": "I4/mmm", "property": "Bader charges", "method": {"name": "r²SCAN+rVV10, with Bader's analysis of the density", "program": "our DFT code", "known_error": "In our tests on over 100 crystals, our DFT code's and VASP's mean charges of an element differed by 0.01 e in the median, and by about 0.3 e at most, in perchlorates, where our DFT code's match a calculation with all the electrons."}, "notes": ["A Bader charge is not an oxidation state: in a salt it's usually smaller, and in an alloy it also counts how the atoms share the space.", "Our own script averages the atoms' charges, and gives any maximum of the density on a bond between two like atoms of a non-metal or metalloid to those atoms.", "The values leave out spin–orbit coupling.", "The remaining notes are on the crystal's structure and ground state.", "Without spin–orbit coupling, the gap in r²SCAN+rVV10 of a halide of Tl or Pb is typically about 10% too narrow.", "With spin–orbit coupling a gap in r²SCAN+rVV10 is usually too narrow, so it needn't be nearer the real one than the gap without."], "structure": {"cell": {"a": 6.59, "c": 13.178}, "sites": [["Tl", "2a", 0, 0, 0], ["Tl", "4d", 0, 0.5, 0.25], ["In", "2b", 0, 0, 0.5], ["Br", "4c", 0, 0.5, 0], ["Br", "4e", 0, 0, 0.2512]], "relaxed_in": "r²SCAN+rVV10", "starting_structure": "a calculated one from the Alexandria database"}, "values": {"mean_charges_e": {"Tl": 0.67, "In": 0.72, "Br": -0.68}, "mean_basin_volumes_Å3": {"Tl": 32.8, "In": 31.9, "Br": 39.0}}, "ground_state": {"method": "r²SCAN+rVV10", "program": "our DFT code", "energy_above_hull_meV_per_atom": 44, "magnetic_order": "none"}, "run_times": {"this_property": ["Our DFT code, r²SCAN+rVV10 single point with Bader charges (8 atoms, 147 k-points): 11 s on 4 vCPUs (AMD EPYC)."]}}